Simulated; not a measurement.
{"formula": "LiYbBi", "space_group": "P6_3mc", "property": "Bader charges", "method": {"name": "r²SCAN+rVV10, with Bader's analysis of the density", "program": "our DFT code", "known_error": "In our tests on over 100 crystals, our DFT code's and VASP's mean charges of an element differed by 0.01 e in the median, and by about 0.3 e at most, in perchlorates, where our DFT code's match a calculation with all the electrons."}, "notes": ["A Bader charge is not an oxidation state: in a salt it's usually smaller, and in an alloy it also counts how the atoms share the space.", "Our own script averages the atoms' charges, and gives any maximum of the density on a bond between two like atoms of a non-metal or metalloid to those atoms.", "Electrons between the atoms, as in an electride, count as an atom's unless the density has a maximum there.", "The values leave out spin–orbit coupling.", "The remaining notes are on the crystal's structure and ground state.", "A real form can lie above another if it is made at high pressure or temperature. DFT can also misrank two forms, as r²SCAN puts rutile above anatase, and hcp Co above bcc.", "r²SCAN binds trivalent Yb too weakly, by about 0.6 eV for each Yb atom beyond its usual error, and divalent YbCl₂ by 0.4, in our tests against measurement."], "caution": "The crystal's structure or ground state is in some doubt; see the notes after the results.", "structure": {"cell": {"a": 9.509, "c": 7.526}, "sites": [["Li", "2b", "1/3", "2/3", 0], ["Li", "6c", 0.1667, 0.8333, 0.349], ["Yb", "2a", 0, 0, 0.1502], ["Yb", "6c", 0.4841, 0.5159, 0.6609], ["Bi", "2b", "1/3", "2/3", 0.3926], ["Bi", "6c", 0.1667, 0.8333, 0.9259]], "relaxed_in": "r²SCAN+rVV10", "starting_structure": "a calculated one from the Materials Project"}, "values": {"mean_charges_e": {"Li": 0.85, "Yb": 1.28, "Bi": -2.12}, "mean_basin_volumes_Å3": {"Li": 3.8, "Yb": 19.6, "Bi": 50.3}}, "ground_state": {"method": "r²SCAN+rVV10", "program": "our DFT code", "energy_above_hull_meV_per_atom": 9, "magnetic_order": "none"}, "notes_on_the_results": {"notes": ["The remaining notes are on the crystal's structure and ground state.", "The crystal lies 9 meV per atom above another structure of this formula, one from the Materials Project in space group Pnma.", "r²SCAN puts ytterbium's filled 4f states too high, which often closes a gap. In that functional the crystal's electrons nearly fill whole bands, so the real one may well be a semiconductor.", "Spin–orbit coupling takes the ground state's density of states at the Fermi level from 0.23 to 3.82 per eV per atom. So large a change may come from a sharp peak, and is then unreliable."]}, "run_times": {"this_property": ["Our DFT code, r²SCAN+rVV10 single point with Bader charges (24 atoms, 189 k-points): 61 s on 16 vCPUs (AMD EPYC)."]}}